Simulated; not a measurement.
{"formula": "Ti4CuGa", "space_group": "Cmmm", "property": "Bader charges", "method": {"name": "r²SCAN, with Bader's analysis of the density", "program": "our DFT code", "known_error": "In our tests on over 100 crystals, our DFT code's and VASP's mean charges of an element differed by 0.01 e in the median, and by about 0.3 e at most, in perchlorates, where our DFT code's match a calculation with all the electrons."}, "notes": ["A Bader charge is not an oxidation state: in a salt it's usually smaller, and in an alloy it also counts how the atoms share the space.", "Our own script averages the atoms' charges, and gives any maximum of the density on a bond between two like atoms of a non-metal or metalloid to those atoms.", "Electrons between the atoms, as in an electride, count as an atom's unless the density has a maximum there."], "caution": "Some of these results are doubtful; see the notes after them.", "structure": {"cell": {"a": 4.27, "b": 10.393, "c": 4.277}, "sites": [["Ti", "4i", 0, 0.3378, 0], ["Ti", "4j", 0, 0.1624, 0.5], ["Cu", "2a", 0, 0, 0], ["Ga", "2c", 0.5, 0, 0.5]], "relaxed_in": "r²SCAN", "starting_structure": "a calculated one from the Alexandria database"}, "values": {"mean_charges_e": {"Ti": null, "Cu": -1.12, "Ga": -1.32}, "mean_basin_volumes_Å3": {"Ti": 13.2, "Cu": 18.1, "Ga": 20.9}, "electrons_outside_the_atoms_per_formula_unit": null}, "ground_state": {"method": "r²SCAN", "program": "our DFT code", "energy_above_hull_meV_per_atom": 51, "magnetic_order": "none"}, "notes_on_the_results": {"notes": ["The density has maxima away from the nuclei, whose 0.63 electrons per formula unit belong to no atom.", "Some are so faint that a small change of the density could remove them. Ti has +0.77 e with them and about +0.61 without, so its charge is not settled.", "The basins leave out 3% of the cell, where the density is under 0.001 electrons per bohr³ or belongs to no atom."]}, "run_times": {"this_property": ["Our DFT code, r²SCAN single point with Bader charges (6 atoms, 900 k-points): 72 s on 4 vCPUs (Intel Xeon)."]}}